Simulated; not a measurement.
{"formula": "KAm2F8", "space_group": "C2/m", "property": "orbital make-up of the electronic states", "method": {"name": "r²SCAN, with Löwdin's projections of the states", "program": "our DFT code", "known_error": "In our tests on 61 crystals, our DFT code and VASP agreed within 0.05 eV on a centre and 1 point on a share nine times in ten, but another choice of orbitals often changes a share by 10 to 60% of itself, and typically moves a centre by 0.1 eV, or by 0.3 for an early metal's d and 0.7 for a metal's p."}, "notes": ["Our DFT code projects the states on free atoms' orbitals, made orthogonal by Löwdin's method, and our own script averages over energy, so counts and shares are approximate.", "A shell's centre is the mean energy of the middle 80% of its filled states, over all its element's atoms, and its marks are the means around their 10% and 90% points. Its count includes its share of the bonds, so a formally empty shell has one too.", "What a shell has below the lowest energy that is counted, as in the 2s bands of N, O and F, is left out, so its count can be short.", "Energies are from the Fermi level, and states are counted down to −12 eV, or −17 for K 3p. A shell may have gaps between its marks, so its centre is a mean and needn't be a level. Weight in a distant band can pull a mark far out, and the centre too.", "In reality the 5f states of Am are much changed by spin–orbit coupling and by correlation, which are left out, so their figures are only a rough guide.", "Densities of states are of both spins, and are converged to about 5%, except beside narrow peaks and in dips. Those at the Fermi level are averaged over about 0.1 eV, so beside a steep edge they take in its tail.", "The empty d shell of K isn't projected on, though those of Ca, Sr and Ba are. So the other atoms' figures take in part of that weight, and can read up to about a fifth higher than they would beside one of those three.", "The rest of the states lies in shells that aren't named, such as most elements' outer s, or in no orbital, as between the atoms. Most metals' empty p shells aren't projected on, so their neighbours' counts and shares take in part of that weight.", "The d shell of Am is wide enough to take in part of the neighbours' states, so its weight in the filled states and at the Fermi level can be too high.", "The remaining notes are on the crystal's structure and ground state.", "Nearly all the compounds of Am from which the hull is built are copies of like elements' compounds, so a missing competing phase is likelier than usual.", "A partly filled 5f shell has several states in r²SCAN, and a calculation can end in one that is up to 0.1 eV per atom above the lowest, with another gap and another ranking of the magnetic orders. In our tests against measurement, r²SCAN bound trivalent americium too weakly, by about 0.8 eV for each Am atom, and tetravalent by 0.4. So it can make americium divalent where it really isn't.", "r²SCAN can give a metal moments that are too large, or that the real one lacks, and can choose the wrong order."], "caution": "The crystal's structure or ground state is in some doubt; see the notes after the results.", "structure": {"cell": {"a": 7.021, "b": 10.853, "c": 4.399, "beta": 98.51}, "sites": [["K", "2a", 0, 0, 0], ["Am", "4h", 0, 0.3254, 0.5], ["F", "4g", 0, 0.2651, 0], ["F", "4i", 0.3906, 0, 0.2338], ["F", "8j", 0.1918, 0.1456, 0.5794]], "relaxed_in": "r²SCAN", "starting_structure": "a guess, made by putting other elements into another crystal's structure, with its cell estimated from like compounds, by learned potentials and a fit to DFT's volumes"}, "values": {"filled_shells": {"K 3p": {"electrons_per_atom": 6.0, "centre_eV": -11.78, "lower_mark_eV": -11.8, "upper_mark_eV": -11.7}, "Am 6d": {"electrons_per_atom": 1.0, "centre_eV": -4.96, "lower_mark_eV": -5.5, "upper_mark_eV": -3.9}, "Am 5f": {"electrons_per_atom": 5.8, "centre_eV": -1.16, "lower_mark_eV": -3.7, "upper_mark_eV": -0.3}, "F 2p": {"electrons_per_atom": 5.5, "centre_eV": -4.03, "lower_mark_eV": -5.3, "upper_mark_eV": -3.1}}, "states_at_the_fermi_level_per_eV_per_atom": 0.78, "mean_states_per_eV_per_atom_in_ranges_from_the_fermi_level": {"−1.5 to 0 eV": 0.67, "−0.3 to 0 eV": 0.31, "0 to 0.3 eV": 0.3, "0 to 1.5 eV": 0.18}, "shares_at_the_fermi_level_percent": {"Am 5f": 90, "F 2p": 9, "the rest": 1}, "states_at_the_fermi_level_per_eV_per_atom_of_its_element": {"Am 6d": 0.01, "Am 5f": 3.87, "F 2p": 0.094}}, "ground_state": {"method": "r²SCAN", "program": "our DFT code", "energy_above_hull_meV_per_atom": 0, "magnetic_order": "ferromagnetic", "kind_of_order_is_decided_in_this_method": false}, "notes_on_the_results": {"notes": ["Within 1.5 eV of the Fermi level the density of states, per eV and atom and averaged over about 0.1 eV, is highest (1.36) at −1.30 eV. It stays above half of that from −1.43 to −1.07 eV. Within 1.5 eV of the Fermi level it is lowest (0.000) at the upper end of that range.", "The remaining notes are on the crystal's structure and ground state.", "The ground state's moments on americium are the spins alone, without the orbital moments that spin–orbit coupling brings. The real moments on americium, and their order, may be quite different, or they may vanish.", "The magnetic order is undecided, since the lowest states are too close to rank with confidence.", "The ground state's Fermi level lies about 0.1 eV below a gap of about 0.6 eV, with 1 hole between them for every 11 atoms. r²SCAN puts the filled 5f levels of americium too high and the empty ones too low, which can close a gap, and then makes its magnetic order unreliable. Such salts are usually insulators, so the real crystal may well have a gap."]}, "run_times": {"this_property": ["Our DFT code, r²SCAN single point with density of states (11 atoms, 288 k-points, 1,815-point k-mesh for the density of states, spin-polarised): 43 s on 16 vCPUs (AMD EPYC)."]}}